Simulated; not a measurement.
{"formula": "PbTm2Se4", "space_group": "Pnma", "property": "orbital make-up of the electronic states", "method": {"name": "r²SCAN+rVV10, with Löwdin's projections of the states", "program": "our DFT code", "known_error": "In our tests on 61 crystals, our DFT code and VASP agreed within 0.05 eV on a centre and 1 point on a share nine times in ten, but another choice of orbitals often changes a share by 10 to 60% of itself, and typically moves a centre by 0.1 eV, or by 0.3 for an early metal's d and 0.7 for a metal's p."}, "notes": ["Our DFT code projects the states on free atoms' orbitals, made orthogonal by Löwdin's method, and our own script averages over energy, so counts and shares are approximate.", "A shell's centre is the mean energy of the middle 80% of its filled states, over all its element's atoms, and its marks are the means around their 10% and 90% points. Its count includes its share of the bonds, so a formally empty shell has one too.", "Energies are from the valence-band top, and states are counted down to −17 eV. A shell may have gaps between its marks, so its centre is a mean and needn't be a level. Weight in a distant band can pull a mark far out, and the centre too.", "The shares of the highest filled and the lowest empty state are means over any states that are degenerate with them. Those within 0.3 eV can differ, since a flatter band nearby can outweigh that state.", "The rest of the states lies in shells that aren't named, such as most elements' outer s, or in no orbital, as between the atoms. Most metals' empty p shells aren't projected on, so their neighbours' counts and shares take in part of that weight.", "The d shell of Tm is wide enough to take in part of the neighbours' states, so its weight in the filled states can be too high.", "These states are calculated without spin–orbit coupling, which would split Pb 6p and Se 4p.", "The remaining notes are on the crystal's structure and ground state.", "Tm is calculated as trivalent, with its 4f electrons held in the core, so their moment and levels are left out. Its PAW file is pslibrary's, regenerated with an added f projector that was set by agreement with VASP.", "Tm's empty 4f level may really lie below the conduction band, and narrow the gap.", "The gap in r²SCAN+rVV10 is usually too narrow, unless a real 4f level lies inside it.", "With spin–orbit coupling a gap in r²SCAN+rVV10 is usually too narrow, so it needn't be nearer the real one than the gap without.", "The ground state's values with spin–orbit coupling are our DFT code's without it, plus the changes that VASP finds in r²SCAN, since our DFT code can't add it with our PAW files that hold 4f electrons in the core."], "caution": "The crystal's structure or ground state is in some doubt; see the notes after the results.", "structure": {"cell": {"a": 12.407, "b": 4.048, "c": 14.78}, "sites": [["Pb", "4c", 0.2228, 0.25, 0.1686], ["Tm", "4c", 0.0578, 0.25, 0.3917], ["Tm", "4c", 0.0829, 0.25, 0.9021], ["Se", "4c", 0.0921, 0.25, 0.5769], ["Se", "4c", 0.2943, 0.25, 0.832], ["Se", "4c", 0.3715, 0.25, 0.5288], ["Se", "4c", 0.4798, 0.25, 0.2865]], "relaxed_in": "r²SCAN+rVV10", "starting_structure": "a calculated one from the Materials Project"}, "values": {"filled_shells": {"Pb 6s": {"electrons_per_atom": 2.0, "centre_eV": -7.17, "lower_mark_eV": -8.6, "upper_mark_eV": -1.7}, "Pb 6p": {"electrons_per_atom": 1.4, "centre_eV": null, "lower_mark_eV": null, "upper_mark_eV": -1.4}, "Tm 5d": {"electrons_per_atom": 1.8, "centre_eV": null, "lower_mark_eV": null, "upper_mark_eV": -1.0}, "Se 4p": {"electrons_per_atom": 4.7, "centre_eV": -1.94, "lower_mark_eV": -3.6, "upper_mark_eV": -0.6}}, "shares_within_0.3_eV_of_the_valence_band_top_percent": {"Se 4p": 90, "Tm 5d": 4, "Pb 6s": 2, "Pb 6p": 2, "the rest": 2}, "shares_within_0.3_eV_of_the_conduction_band_bottom_percent": {"Tm 5d": 48, "Pb 6p": 33, "Se 4p": 9, "the rest": 10}, "shares_of_the_highest_filled_state_percent": {"Se 4p": 94, "Tm 5d": 3, "Pb 6p": 1, "the rest": 2}, "shares_of_the_lowest_empty_state_percent": {"Tm 5d": 43, "Pb 6p": 40, "Se 4p": 8, "the rest": 9}}, "ground_state": {"method": "r²SCAN+rVV10", "program": "our DFT code", "energy_above_hull_meV_per_atom": 7, "magnetic_order_without_4f_moments": "none"}, "notes_on_the_results": {"notes": ["Part of Pb 6p lies far down, among the s bands, which pull its lower mark down to −11.9 eV, and can pull its centre too, which comes out at −3.76 eV, so neither is given as a value.", "Part of Tm 5d lies far down, among the s bands, which pull its lower mark down to −11.9 eV, and can pull its centre too, which comes out at −3.29 eV, so neither is given as a value.", "The remaining notes are on the crystal's structure and ground state.", "Learned potentials relaxed some other structures of this formula and put them higher, and DFT didn't calculate them, so one may still be lower.", "The ground state's band edges weren't searched for again with spin–orbit coupling, so its gap with that may be too wide."]}, "run_times": {"this_property": ["Our DFT code, r²SCAN+rVV10 single point with density of states (28 atoms, 54 k-points, 280-point k-mesh for the density of states): 2.4 min on 16 vCPUs (AMD EPYC)."]}}